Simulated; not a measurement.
{"material": "amorphous SiO₂/largely crystalline HfO₂ with an oxide layer of 50% Al and 50% Sc", "family": "dipole layers between amorphous silica and largely crystalline hafnia", "design": {"dopant": "Sc", "codopant": "Al", "share": 50}, "added_cations_1e14_per_cm2": {"Al": 3.63, "Sc": 3.63}, "method": "Learned potentials made this structure. NEP89 quenched the two films, and PET-MAD relaxed them, and then, with every mass set to 25 u, melted the middle of the stack at 5000 K, held it at 3200 K for 4.5 ps, cooled it to 1400 K in 9 ps and then to 100 K, and relaxed it. r²SCAN at 500 eV (PAW, Γ point, dipole correction) then relaxed it for up to 12 steps, towards 0.12 eV/Å. Atoms tagged 0 stayed where the potentials put them, and those tagged 2 moved as one body. The undoped stacks' and crystalline oxides' values were calculated beforehand in the DFT code, with the same PAW files. A threshold shift is the vacuum step of a blank, which is the same stack with a layer of HfO₂, less this stack's.", "check_against_measurements": "This method missed its check: for six elements, differences between mean shifts were 0.32 V off, where 0.25 was allowed and predicting no change gives 0.44. That supports a large change's direction, and not its size. The other quantities are unchecked. Measured with Al alone, in other stacks: +40 mV for each 10¹⁴/cm² (Suarez-Segovia et al., IEEE Electron Device Letters), and +0.12 V for 0.56 nm of its oxide (Zheng et al., IEEE Transactions on Electron Devices, 2022). Measured with Sc alone, in other stacks: −0.05 V for a whole film of its oxide, with fixed charge taken out (Adachi et al., ECS Transactions 11(4), 157, 2007).", "limits": "There is no silicon channel, gate metal or fixed charge, and the layer was put at the interface by hand. The potentials have no explicit long-range electrostatics. PET-MAD's energies favour large dipoles more than r²SCAN's do, so it probably exaggerates differences between layers. The slab's free faces can set its gap. The melt's height is fixed by an assumed volume for each oxide, which the added thickness mostly repeats.", "note": "This is one small glass. Its step scatters from glass to glass by 0.6 to 1.2 V, depending on the layer, so only the mean of many is a prediction. A state's shares are as the DFT code divides it among the atoms, and another division would give other shares.", "zero_of_the_shifts": "The blank only adds HfO₂ to HfO₂, which should shift nothing, yet its vacuum step lies 0.26 ± 0.05 V from that of the stack with no layer, for an unknown cause. So the zero of these shifts is unsure by about that much, and those from the blank were mostly more negative than the measured ones. This layer's mean shift is negative from the blank and positive from the stack with no layer, so the calculation doesn't show which way it moves a threshold.", "threshold_shift_of_all_cells_V": {"mean": -0.108, "standard_error": 0.071, "cells": 127, "mean_from_the_stack_with_no_layer": 0.156}, "r2SCAN": {"vacuum_step_hafnia_less_silica_eV": -1.994, "slab_gap_eV": 3.4, "highest_filled_state_shares": {"Si": 0.03, "O": 0.95, "Hf": 0.01, "Sc": 0.0, "Al": 0.01}, "lowest_empty_state_shares": {"Si": 0.0, "O": 0.44, "Hf": 0.55, "Sc": 0.01, "Al": 0.0}, "threshold_shift_V": 0.833, "largest_force_left_eV_per_angstrom": 0.082, "dopants": {"Al": {"effective_coordination_number": 4.62, "oxygen_bond_angstrom": 1.842, "share_of_its_oxygens_on_Si": 0.71, "share_of_its_oxygens_on_Hf": 0.21}, "Sc": {"effective_coordination_number": 5.22, "oxygen_bond_angstrom": 2.107, "share_of_its_oxygens_on_Si": 0.43, "share_of_its_oxygens_on_Hf": 0.81}}, "Si_O_Si_bridges": 38, "oxygens_on_one_Si": 20, "O_O_bonds": 0}, "structure_from_the_learned_potentials": {"cell_angstrom": [10.5, 10.5, 29.0], "elements": "Si Si O O Si O Si O Si Si O O O O O O Si O O Si O O Si O O O O O Si O O O O Si O O Si Si O O Si O Si Si O O Si Si O O O O O O Si O O O O O O O Si O O Si O Si Si O O Si O O O O O O Hf O Hf O O O Hf O O O O O O O Hf O O Hf O O O Hf O Hf Hf Hf Hf O Hf O Hf Hf O Hf O O O O O Hf O O Hf Hf O O Hf Hf O O O O O O O O O Hf Hf O O O Hf O Hf Hf Sc Al Sc Al O O O O O O O Al O O Al Sc O O O Sc", "tags": "01010000111000011101111001001111111001100001110001010110001110011110111022211112211121111122122211112122122121122121211221212111121112221121111211111111111111111111", "positions_angstrom": [[4.026, 0.804, 6.268], [7.083, 1.18, 14.768], [7.85, 9.579, 5.422], [2.009, 9.573, 9.191], [6.425, 9.243, 6.18], [7.815, 1.216, 8.636], [9.622, 6.257, 6.097], [5.628, 2.714, 8.915], [7.335, 8.15, 10.754], [2.367, 2.292, 10.99], [2.818, 3.023, 15.62], [0.784, 2.546, 5.577], [5.471, 4.987, 5.628], [0.204, 5.222, 5.397], [9.85, 6.064, 7.716], [7.557, 6.683, 10.066], [7.176, 2.508, 9.401], [3.129, 7.884, 10.788], [6.724, 6.075, 7.689], [6.907, 5.489, 9.185], [0.037, 4.664, 10.034], [3.606, 3.269, 10.444], [1.738, 8.108, 9.927], [9.876, 7.841, 5.75], [8.093, 5.905, 5.588], [8.234, 8.234, 12.094], [2.8, 4.302, 5.516], [1.184, 4.244, 7.59], [8.508, 7.32, 13.369], [7.428, 2.073, 10.941], [1.405, 6.705, 9.097], [1.84, 1.859, 9.507], [9.762, 0.757, 11.687], [4.571, 3.889, 9.264], [5.45, 5.128, 9.854], [3.598, 0.368, 7.801], [8.024, 10.09, 8.545], [4.532, 5.674, 13.818], [3.261, 4.738, 13.736], [4.524, 2.376, 6.112], [1.084, 0.961, 5.88], [5.212, 10.276, 5.796], [9.383, 9.387, 5.992], [0.748, 8.594, 14.542], [0.532, 8.573, 10.917], [9.941, 7.694, 14.1], [1.238, 4.073, 5.978], [2.177, 0.593, 8.59], [4.113, 4.438, 7.769], [7.629, 0.976, 13.269], [6.049, 7.687, 5.781], [4.654, 6.732, 12.593], [2.629, 0.649, 5.4], [8.029, 9.382, 9.965], [8.507, 1.671, 12.098], [6.734, 9.429, 7.782], [9.28, 9.691, 7.597], [1.032, 0.646, 7.468], [7.75, 4.053, 9.181], [1.514, 3.2, 12.029], [4.108, 9.335, 12.886], [10.432, 10.447, 5.299], [4.257, 4.004, 6.212], [0.804, 1.854, 14.498], [9.963, 4.368, 17.074], [4.366, 8.118, 11.811], [8.752, 5.774, 12.84], [0.467, 5.274, 8.61], [1.161, 0.738, 15.547], [1.322, 9.516, 13.288], [3.352, 1.828, 13.499], [6.55, 6.152, 6.095], [5.668, 9.825, 22.889], [8.134, 8.406, 21.547], [3.118, 9.949, 23.003], [9.978, 7.311, 16.974], [7.122, 4.568, 17.845], [0.355, 1.246, 20.946], [3.035, 3.367, 17.53], [0.141, 9.977, 23.046], [9.97, 1.402, 22.693], [4.555, 3.216, 19.124], [0.357, 8.262, 20.948], [9.346, 1.226, 17.132], [9.736, 4.74, 22.56], [2.022, 8.255, 17.553], [8.544, 5.466, 15.516], [6.925, 1.607, 17.836], [4.319, 10.088, 19.05], [0.443, 4.675, 20.963], [3.229, 6.606, 22.93], [8.158, 4.554, 21.376], [5.283, 1.346, 18.937], [0.733, 3.065, 22.839], [8.602, 6.432, 23.02], [6.889, 10.01, 21.32], [9.576, 9.771, 18.704], [5.521, 1.287, 14.928], [5.581, 5.026, 20.905], [7.802, 4.381, 14.066], [5.697, 1.35, 21.084], [5.524, 8.376, 18.727], [4.373, 8.288, 22.441], [2.062, 3.061, 21.314], [7.988, 10.273, 17.544], [2.885, 8.316, 21.027], [1.774, 10.012, 21.396], [7.397, 10.277, 15.578], [4.424, 1.102, 22.693], [0.152, 1.137, 18.775], [9.461, 6.317, 19.182], [9.795, 8.081, 22.598], [0.542, 6.492, 22.902], [5.572, 8.383, 20.807], [2.963, 4.854, 21.086], [1.681, 3.091, 19.113], [5.95, 1.792, 23.701], [5.445, 5.094, 18.851], [4.279, 6.806, 18.625], [8.82, 3.012, 23.402], [7.099, 6.38, 21.503], [0.295, 4.79, 18.889], [8.208, 0.922, 21.972], [1.736, 5.27, 16.989], [4.492, 4.989, 22.595], [8.411, 3.06, 17.339], [4.493, 8.708, 16.846], [1.542, 10.104, 19.304], [4.26, 4.882, 17.176], [3.649, 3.066, 22.764], [1.497, 6.422, 19.328], [7.08, 8.289, 17.247], [7.259, 7.526, 14.349], [5.721, 6.818, 22.877], [2.903, 1.198, 21.172], [1.856, 6.516, 21.332], [0.182, 5.77, 15.619], [6.842, 10.087, 19.266], [6.181, 4.345, 23.381], [6.808, 6.7, 19.321], [3.255, 6.775, 16.753], [0.598, 4.608, 14.045], [0.371, 8.057, 18.681], [7.01, 2.859, 22.462], [2.93, 10.056, 17.598], [0.597, 10.13, 11.7], [5.959, 8.472, 15.388], [2.088, 3.301, 13.902], [5.938, 4.8, 13.872], [7.77, 2.623, 15.296], [0.327, 9.802, 15.573], [9.518, 2.899, 19.071], [1.402, 1.112, 17.151], [4.047, 1.515, 17.254], [1.656, 7.365, 15.136], [3.885, 1.65, 15.23], [8.926, 3.177, 12.662], [4.573, 6.73, 15.155], [2.922, 0.11, 13.2], [8.204, 6.438, 17.631], [2.172, 0.692, 11.607], [5.763, 8.436, 11.0], [2.758, 0.152, 15.279], [10.385, 4.473, 12.01]]}, "structure_after_r2SCAN": {"cell_angstrom": [10.5, 10.5, 29.0], "elements": "Si Si O O Si O Si O Si Si O O O O O O Si O O Si O O Si O O O O O Si O O O O Si O O Si Si O O Si O Si Si O O Si Si O O O O O O Si O O O O O O O Si O O Si O Si Si O O Si O O O O O O Hf O Hf O O O Hf O O O O O O O Hf O O Hf O O O Hf O Hf Hf Hf Hf O Hf O Hf Hf O Hf O O O O O Hf O O Hf Hf O O Hf Hf O O O O O O O O O Hf Hf O O O Hf O Hf Hf Sc Al Sc Al O O O O O O O Al O O Al Sc O O O Sc", "tags": "01010000111000011101111001001111111001100001110001010110001110011110111022211112211121111122122211112122122121122121211221212111121112221121111211111111111111111111", "positions_angstrom": [[4.026, 0.804, 6.268], [7.257, 1.14, 14.678], [7.85, 9.579, 5.422], [1.991, 9.58, 9.21], [6.425, 9.243, 6.18], [7.815, 1.216, 8.636], [9.622, 6.257, 6.097], [5.628, 2.714, 8.915], [7.419, 8.121, 10.717], [2.44, 2.271, 10.953], [3.013, 2.964, 15.539], [0.784, 2.546, 5.577], [5.471, 4.987, 5.628], [0.204, 5.222, 5.397], [9.85, 6.064, 7.716], [7.641, 6.654, 10.046], [7.184, 2.511, 9.386], [3.205, 7.857, 10.714], [6.724, 6.075, 7.689], [6.941, 5.483, 9.169], [0.063, 4.644, 10.027], [3.646, 3.277, 10.431], [1.78, 8.076, 9.904], [9.876, 7.841, 5.75], [8.093, 5.905, 5.588], [8.33, 8.204, 12.053], [2.8, 4.302, 5.516], [1.184, 4.244, 7.59], [8.662, 7.279, 13.3], [7.484, 2.084, 10.93], [1.431, 6.683, 9.08], [1.855, 1.876, 9.488], [9.888, 0.767, 11.555], [4.597, 3.908, 9.252], [5.489, 5.132, 9.852], [3.598, 0.368, 7.801], [8.024, 10.09, 8.545], [4.678, 5.637, 13.735], [3.412, 4.694, 13.698], [4.524, 2.376, 6.112], [1.084, 0.961, 5.88], [5.212, 10.276, 5.796], [9.383, 9.387, 5.992], [0.905, 8.554, 14.461], [0.6, 8.506, 10.936], [10.088, 7.665, 14.034], [1.238, 4.073, 5.978], [2.177, 0.593, 8.59], [4.113, 4.438, 7.769], [7.825, 0.896, 13.198], [6.049, 7.687, 5.781], [4.738, 6.686, 12.506], [2.629, 0.649, 5.4], [8.086, 9.38, 9.959], [8.627, 1.653, 12.009], [6.734, 9.429, 7.782], [9.28, 9.691, 7.597], [1.032, 0.646, 7.468], [7.77, 4.044, 9.149], [1.609, 3.164, 12.015], [4.208, 9.289, 12.805], [10.432, 10.447, 5.299], [4.257, 4.004, 6.212], [0.959, 1.813, 14.453], [10.125, 4.371, 17.016], [4.45, 8.077, 11.73], [8.909, 5.738, 12.781], [0.467, 5.274, 8.61], [1.339, 0.68, 15.472], [1.441, 9.507, 13.219], [3.482, 1.792, 13.4], [6.55, 6.152, 6.095], [5.948, 9.762, 22.778], [8.414, 8.343, 21.436], [3.399, 9.886, 22.892], [10.173, 7.285, 16.904], [7.334, 4.49, 17.774], [0.633, 1.202, 20.843], [3.268, 3.292, 17.435], [0.422, 9.913, 22.935], [10.25, 1.339, 22.582], [4.783, 3.146, 19.032], [0.635, 8.191, 20.844], [9.579, 1.168, 17.038], [10.017, 4.676, 22.449], [2.24, 8.203, 17.46], [8.716, 5.416, 15.442], [7.173, 1.544, 17.77], [4.558, 10.028, 18.956], [0.728, 4.62, 20.864], [3.51, 6.543, 22.819], [8.438, 4.491, 21.265], [5.52, 1.28, 18.833], [1.014, 3.002, 22.728], [8.883, 6.369, 22.91], [7.17, 9.947, 21.209], [9.821, 9.716, 18.63], [5.692, 1.261, 14.782], [5.873, 4.929, 20.804], [7.948, 4.349, 14.0], [5.978, 1.287, 20.973], [5.757, 8.317, 18.626], [4.653, 8.225, 22.33], [2.343, 2.998, 21.203], [8.24, 10.202, 17.447], [3.166, 8.252, 20.916], [2.055, 9.949, 21.285], [7.556, 10.256, 15.516], [4.705, 1.039, 22.583], [0.391, 1.086, 18.684], [9.704, 6.271, 19.118], [10.075, 8.018, 22.487], [0.823, 6.429, 22.791], [5.838, 8.327, 20.703], [3.244, 4.79, 20.975], [1.917, 3.029, 19.016], [6.231, 1.729, 23.59], [5.666, 5.026, 18.759], [4.518, 6.746, 18.524], [9.101, 2.949, 23.291], [7.379, 6.317, 21.392], [0.532, 4.742, 18.797], [8.489, 0.859, 21.861], [1.926, 5.209, 16.897], [4.773, 4.926, 22.484], [8.63, 2.998, 17.252], [4.698, 8.657, 16.765], [1.796, 10.06, 19.208], [4.468, 4.819, 17.084], [3.929, 3.003, 22.653], [1.756, 6.361, 19.22], [7.289, 8.22, 17.137], [7.429, 7.45, 14.306], [6.002, 6.755, 22.766], [3.183, 1.134, 21.061], [2.136, 6.453, 21.221], [0.361, 5.732, 15.547], [7.088, 10.014, 19.157], [6.461, 4.282, 23.27], [7.037, 6.637, 19.222], [3.449, 6.706, 16.675], [0.758, 4.562, 14.007], [0.597, 8.0, 18.591], [7.29, 2.796, 22.351], [3.163, 9.997, 17.496], [0.701, 10.11, 11.617], [6.142, 8.429, 15.314], [2.239, 3.257, 13.837], [6.093, 4.781, 13.777], [7.936, 2.574, 15.225], [0.502, 9.747, 15.523], [9.75, 2.835, 18.975], [1.631, 1.058, 17.067], [4.285, 1.445, 17.148], [1.824, 7.33, 15.041], [4.06, 1.596, 15.108], [9.051, 3.143, 12.614], [4.745, 6.69, 15.072], [3.045, 0.074, 13.105], [8.424, 6.366, 17.545], [2.275, 0.665, 11.539], [5.846, 8.4, 10.939], [2.932, 0.101, 15.176], [10.509, 4.45, 11.982]]}, "run_times": ["melt and quench of 2 cells with the learned potential PET-MAD, 64 runs (164 atoms): 2,060 to 5,225 s each on 4 vCPUs (AMD EPYC, Intel Xeon).", "r²SCAN relaxation, 128 runs (164 atoms): 98 to 963 s each on 16 vCPUs (AMD EPYC, Intel Xeon).", "HSE06 single point, 4 runs (164 atoms): 377 to 1,376 s each on 16 vCPUs (AMD EPYC, Intel Xeon)."]}